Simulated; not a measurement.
{"formula": "BaMgCoF6", "space_group": "C2/c", "property": "infrared spectrum", "method": {"name": "r²SCAN+U (U = 2.3 eV on Co), from the harmonic vibrations at Γ and the Born charges, with those charges from Berry phases, and with the electronic permittivity in HSE06", "program": "dft", "known_error": "In our tests of r²SCAN on 200 measured infrared and Raman lines of 41 crystals, half of the frequencies were within 1.6% and nine in ten within 7%, soft ones worst, but no intensity was compared with a measurement; none of those tests was on a magnet."}, "notes": ["In our tests HSE06's electronic permittivity was 5% below the measured one in MnO, and 7 to 25% below PBEsol+U's in four oxides.", "By symmetry, the optical modes are 11Ag + 13Bg, seen in Raman spectra alone; and 13Au + 14Bu, seen in infrared spectra alone.", "Only a few kinds of bond are examined in naming a mode's motion, so it may also stretch others.", "The lines are at their harmonic, transverse frequencies. Stability away from Γ wasn't calculated. Intensities are areas, averaged over directions and for a mole of the formula as it's written. A relative one has the largest as 100, and is null where symmetry forbids the line. Brackets give the direction of the field that is absorbed. Only the main shares of the kinetic energy are given.", "The remaining notes are on the crystal's structure and ground state.", "The crystal's structure is within 0.1 Å of space group P-31c.", "In our tests on five chlorides and bromides, the gap in r²SCAN with a U was up to 1.5 eV too narrow. We have tested no fluoride, whose gap may be several eV too narrow.", "r²SCAN+U can choose the wrong magnetic order, or give one to a crystal that really has none.", "With a U, an order of the d orbitals can distort a crystal far more than it really does."], "caution": "Some of these results are doubtful; see the notes after them.", "values": {"infrared_active_lines": 27, "strongest_line_cm-1": 375, "its_intensity_km_per_mol": 394, "total_intensity_km_per_mol": 2085, "highest_polar_longitudinal_frequency_cm-1": 529, "lines": [{"frequency_cm-1": 72, "symmetry": "Bg", "relative_intensity": null, "raman_active": true, "kinetic_energy": "F 59%, Co 30%"}, {"frequency_cm-1": 73, "symmetry": "Ag", "relative_intensity": null, "raman_active": true, "kinetic_energy": "F 60%, Co 29%"}, {"frequency_cm-1": 74, "symmetry": "Bu (⊥ b)", "relative_intensity": 16, "raman_active": false, "kinetic_energy": "F 65%, Ba 33%"}, {"frequency_cm-1": 77, "symmetry": "Au (∥ b)", "relative_intensity": 0, "raman_active": false, "kinetic_energy": "Ba 98%"}, {"frequency_cm-1": 78, "symmetry": "Bu (⊥ b)", "relative_intensity": 0, "raman_active": false, "kinetic_energy": "Ba 96%"}, {"frequency_cm-1": 92, "symmetry": "Bg", "relative_intensity": null, "raman_active": true, "kinetic_energy": "F 68%, Co 25%"}, {"frequency_cm-1": 99, "symmetry": "Bu (⊥ b)", "relative_intensity": 13, "raman_active": false, "kinetic_energy": "F 56%, Ba 37%"}, {"frequency_cm-1": 100, "symmetry": "Bu (⊥ b)", "relative_intensity": 6, "raman_active": false, "kinetic_energy": "F 72%, Ba 20%"}, {"frequency_cm-1": 101, "symmetry": "Au (∥ b)", "relative_intensity": 19, "raman_active": false, "kinetic_energy": "Ba 54%, F 33%"}, {"frequency_cm-1": 115, "symmetry": "Bg", "relative_intensity": null, "raman_active": true, "kinetic_energy": "F 98%"}, {"frequency_cm-1": 120, "symmetry": "Au (∥ b)", "relative_intensity": 0, "raman_active": false, "kinetic_energy": "F 96%"}, {"frequency_cm-1": 128, "symmetry": "Au (∥ b)", "relative_intensity": 0, "raman_active": false, "kinetic_energy": "Ba 82%, F 18%"}, {"frequency_cm-1": 133, "symmetry": "Ag", "relative_intensity": null, "raman_active": true, "kinetic_energy": "F 98%"}, {"frequency_cm-1": 164, "symmetry": "Au (∥ b)", "relative_intensity": 0, "raman_active": false, "kinetic_energy": "F 88%"}, {"frequency_cm-1": 171, "symmetry": "Bg", "relative_intensity": null, "raman_active": true, "kinetic_energy": "Co 50%, F 40%"}, {"frequency_cm-1": 176, "symmetry": "Bu (⊥ b)", "relative_intensity": 2, "raman_active": false, "kinetic_energy": "Co 51%, F 30%"}, {"frequency_cm-1": 180, "symmetry": "Ag", "relative_intensity": null, "raman_active": true, "kinetic_energy": "F 100%"}, {"frequency_cm-1": 190, "symmetry": "Bu (⊥ b)", "relative_intensity": 8, "raman_active": false, "kinetic_energy": "F 70%, Co 23%"}, {"frequency_cm-1": 193, "symmetry": "Au (∥ b)", "relative_intensity": 5, "raman_active": false, "kinetic_energy": "F 76%, Co 18%"}, {"frequency_cm-1": 198, "symmetry": "Bg", "relative_intensity": null, "raman_active": true, "kinetic_energy": "F 76%, Co 22%"}, {"frequency_cm-1": 200, "symmetry": "Ag", "relative_intensity": null, "raman_active": true, "kinetic_energy": "F 81%, Co 17%"}, {"frequency_cm-1": 230, "symmetry": "Bu (⊥ b)", "relative_intensity": 18, "raman_active": false, "kinetic_energy": "F 61%, Mg 21%, Ba 17%"}, {"frequency_cm-1": 231, "symmetry": "Bg", "relative_intensity": null, "raman_active": true, "kinetic_energy": "F 68%, Mg 32%"}, {"frequency_cm-1": 271, "symmetry": "Bu (⊥ b)", "relative_intensity": 22, "raman_active": false, "kinetic_energy": "F 74%, Co 20%", "motion": "stretches Co–F"}, {"frequency_cm-1": 276, "symmetry": "Bg", "relative_intensity": null, "raman_active": true, "kinetic_energy": "F 80%", "motion": "stretches Co–F"}, {"frequency_cm-1": 277, "symmetry": "Au (∥ b)", "relative_intensity": 0, "raman_active": false, "kinetic_energy": "F 100%"}, {"frequency_cm-1": 279, "symmetry": "Bu (⊥ b)", "relative_intensity": 7, "raman_active": false, "kinetic_energy": "F 79%"}, {"frequency_cm-1": 281, "symmetry": "Ag", "relative_intensity": null, "raman_active": true, "kinetic_energy": "F 100%"}, {"frequency_cm-1": 284, "symmetry": "Bg", "relative_intensity": null, "raman_active": true, "kinetic_energy": "F 71%, Co 18%"}, {"frequency_cm-1": 294, "symmetry": "Au (∥ b)", "relative_intensity": 17, "raman_active": false, "kinetic_energy": "F 57%, Co 28%"}, {"frequency_cm-1": 299, "symmetry": "Ag", "relative_intensity": null, "raman_active": true, "kinetic_energy": "F 48%, Co 32%, Mg 20%"}, {"frequency_cm-1": 314, "symmetry": "Bu (⊥ b)", "relative_intensity": 3, "raman_active": false, "kinetic_energy": "F 86%"}, {"frequency_cm-1": 315, "symmetry": "Au (∥ b)", "relative_intensity": 3, "raman_active": false, "kinetic_energy": "F 81%"}, {"frequency_cm-1": 319, "symmetry": "Bg", "relative_intensity": null, "raman_active": true, "kinetic_energy": "F 92%"}, {"frequency_cm-1": 320, "symmetry": "Ag", "relative_intensity": null, "raman_active": true, "kinetic_energy": "F 93%"}, {"frequency_cm-1": 369, "symmetry": "Bu (⊥ b)", "relative_intensity": 92, "raman_active": false, "kinetic_energy": "F 70%, Mg 22%", "motion": "stretches Co–F"}, {"frequency_cm-1": 373, "symmetry": "Bg", "relative_intensity": null, "raman_active": true, "kinetic_energy": "F 68%, Mg 24%", "motion": "stretches Co–F"}, {"frequency_cm-1": 375, "symmetry": "Au (∥ b)", "relative_intensity": 100, "raman_active": false, "kinetic_energy": "F 69%, Mg 16%", "motion": "stretches Co–F"}, {"frequency_cm-1": 378, "symmetry": "Bu (⊥ b)", "relative_intensity": 29, "raman_active": false, "kinetic_energy": "F 79%, Co 21%", "motion": "stretches Co–F"}, {"frequency_cm-1": 379, "symmetry": "Ag", "relative_intensity": null, "raman_active": true, "kinetic_energy": "F 68%, Mg 18%", "motion": "stretches Co–F"}, {"frequency_cm-1": 386, "symmetry": "Bg", "relative_intensity": null, "raman_active": true, "kinetic_energy": "F 78%", "motion": "stretches Co–F and Mg–F"}, {"frequency_cm-1": 404, "symmetry": "Ag", "relative_intensity": null, "raman_active": true, "kinetic_energy": "F 100%"}, {"frequency_cm-1": 407, "symmetry": "Au (∥ b)", "relative_intensity": 0, "raman_active": false, "kinetic_energy": "F 99%"}, {"frequency_cm-1": 429, "symmetry": "Bu (⊥ b)", "relative_intensity": 99, "raman_active": false, "kinetic_energy": "Mg 58%, F 37%", "motion": "stretches Mg–F"}, {"frequency_cm-1": 435, "symmetry": "Bu (⊥ b)", "relative_intensity": 34, "raman_active": false, "kinetic_energy": "F 50%, Mg 48%", "motion": "stretches Mg–F"}, {"frequency_cm-1": 437, "symmetry": "Au (∥ b)", "relative_intensity": 34, "raman_active": false, "kinetic_energy": "F 50%, Mg 48%", "motion": "stretches Mg–F"}, {"frequency_cm-1": 441, "symmetry": "Bg", "relative_intensity": null, "raman_active": true, "kinetic_energy": "F 53%, Mg 44%", "motion": "stretches Mg–F"}, {"frequency_cm-1": 443, "symmetry": "Ag", "relative_intensity": null, "raman_active": true, "kinetic_energy": "F 54%, Mg 44%", "motion": "stretches Mg–F"}, {"frequency_cm-1": 446, "symmetry": "Ag", "relative_intensity": null, "raman_active": true, "kinetic_energy": "F 98%", "motion": "stretches Co–F"}, {"frequency_cm-1": 449, "symmetry": "Au (∥ b)", "relative_intensity": 0, "raman_active": false, "kinetic_energy": "F 97%", "motion": "stretches Co–F"}, {"frequency_cm-1": 524, "symmetry": "Bg", "relative_intensity": null, "raman_active": true, "kinetic_energy": "F 48%, Mg 40%", "motion": "stretches Mg–F"}]}, "structure": {"cell": {"a": 5.33, "b": 9.277, "c": 11.127, "beta": 90.07}, "sites": [["Ba", "4a", 0, 0, 0], ["Mg", "4e", 0, 0.3344, 0.25], ["Co", "4e", 0, 0.667, 0.25], ["F", "8f", 0.1167, 0.4964, 0.3524], ["F", "8f", 0.1815, 0.1906, 0.3508], ["F", "8f", 0.1936, 0.1864, 0.8503]], "relaxed_in": "r²SCAN+U (U = 2.3 eV on Co)", "starting_structure": "a calculated one from the Alexandria database"}, "ground_state": {"method": "r²SCAN+U", "program": "dft", "energy_above_hull_meV_per_atom": 30, "magnetic_order": "ferromagnetic", "kind_of_order_is_decided_in_this_method": false}, "notes_on_the_results": {"notes": ["The second strongest line, at 429 cm⁻¹, is 99% as strong as the strongest, so a small error could make them change places.", "The Born charges, as means over directions and each element's atoms, are 2.61 for Ba, 1.98 for Mg, 2.10 for Co and −1.12 for F. A line's dipole needn't follow from the mean Born charges, since their principal values run from −1.52 to −0.73 for F.", "The remaining notes are on the crystal's structure and ground state.", "The crystal's relaxation began in space group P-31c with 18 atoms in the primitive cell, and didn't keep that symmetry.", "The magnetic order is undecided, since the lowest states are too close to rank with confidence."]}, "run_times": {"this_property": ["r²SCAN+U finite-difference Γ-point phonons with their ground state (18 atoms, 30 k-points, spin-polarised): 3.7 min on 16 vCPUs (AMD EPYC).", "r²SCAN+U single point with Berry-phase polarisation (18 atoms, 50 k-points, spin-polarised): 29 s on 4 vCPUs (AMD EPYC).", "r²SCAN+U single point with Berry-phase polarisation, 27 runs (18 atoms, 50 k-points, spin-polarised): 11 to 24 s each on 16 vCPUs (AMD EPYC), summing to 8.5 min.", "HSE06 single point (18 atoms, 12 k-points, spin-polarised): 2.6 min on 16 vCPUs (AMD EPYC).", "HSE06 DFPT permittivity and Born charges with their ground state (18 atoms, 12 k-points, further k-points of its own for the field's response, spin-polarised): 5.7 min on 16 vCPUs (AMD EPYC).", "Together these used 5.5 vCPU-hours."]}}